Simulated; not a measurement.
{"formula": "LiCu2BP2O8(OH)2", "space_group": "C2/c", "property": "lattice thermal conductivity", "of": {"temperature_K": 600}, "method": {"name": "the phonons' Boltzmann equation with three-phonon, four-phonon and isotope scattering but none by spins, and wave-like tunnelling between branches, on forces from r²SCAN", "program": "The DFT code, phono3py 4.13 and FourPhonon 1.3, with our own scripts for the force constants", "known_error": "In our tests near 300 K, some in PBEsol, crystals that were too anharmonic for this method or had imaginary modes came out at 0.3 to 4 times the measured value."}, "notes": ["The forces are those of the ferromagnetic state that was calculated, at 0 K. Heat that the spins carry is left out, and so is their scattering of phonons. That scattering would lower the lattice's part, above all where the spins are disordered. In our test at 300 K, MnF₂, MnO and MnTe, and NiO and Fe₂O₃ with a U, came out at 0.7 to 1.4 times their measured conductivities, but Cr₂O₃ at 3.4 times.", "An element's sites are numbered in the order in which the structure lists them.", "Wavevectors q are in the reciprocal axes of the conventional cell.", "The remaining notes are on the crystal's structure and ground state.", "A real form can lie above another if it is made at high pressure or temperature. DFT can also misrank two forms, as r²SCAN puts rutile above anatase, and hcp Co above bcc.", "r²SCAN can choose the wrong magnetic order, or give one to a crystal that really has none."], "caution": "Some of these results are doubtful; see the notes after them.", "structure": {"cell": {"a": 15.19, "b": 4.764, "c": 9.623, "beta": 91.19}, "sites": [["Li", "4c", 0.25, 0.25, 0], ["Cu", "8f", 0.149, 0.2069, 0.7303], ["H", "8f", 0.0719, 0.1419, 0.0798], ["B", "4e", 0, 0.2217, 0.25], ["P", "8f", 0.1433, 0.3212, 0.4127], ["O", "8f", 0.0527, 0.4027, 0.3426], ["O", "8f", 0.0543, 0.0404, 0.1621], ["O", "8f", 0.1464, 0.4303, 0.5618], ["O", "8f", 0.156, 0.0021, 0.4066], ["O", "8f", 0.2136, 0.4866, 0.3321]], "relaxed_in": "r²SCAN", "starting_structure": "a measured one from the Crystallography Open Database"}, "values": {"conductivity_W_per_m_K": null}, "ground_state": {"method": "r²SCAN", "program": "dft", "energy_above_hull_meV_per_atom": 8, "magnetic_order": "ferromagnetic"}, "notes_on_the_results": {"notes": ["The conductivity isn't settled, since the calculation gives its phonons a mean width of 58.0% of their frequencies, counting none as over 100%, which is too wide for the method, whose limit is 8%. That width may be the method's error, since the crystal has stiff bonds, with phonons up to 3683 cm⁻¹, and where such bonds swing, as in a molecular ion, this method can overstate four-phonon scattering. Without four-phonon scattering, whose calculated rates are unsure once they are so high, the mean width would be 5.4%. The fitted force constants give no imaginary phonon.", "The solution itself came to 1.37 W/(m K), as a mean over directions. That and the figures below may be far off, and count as no values. In our tests, crystals that were too anharmonic mostly came out at 0.4 to 0.9 times their measured conductivities, but CuI at 4 times. The force constants were fitted to the forces in 70 randomly displaced supercells, with Born charges found by perturbation theory with PBEsol+U, on the crystal as relaxed in that, with a U of 7 eV on Cu.", "By direction, the solution came to 1.15 W/(m K) along a, 1.18 along b and 1.78 along c. These values by direction aren't settled, since the mesh of phonons is too coarse for them.", "The heat capacity is 3.51 MJ/(m³ K). In displacements as large as classical thermal motion's, the cubic forces are 20% of the harmonic ones. The strongest bonds set that figure, which says little of a loosely held atom. Over all the modes, most of which carry little heat, the phonons' widths are on average 58.0% of their frequencies, and would be 5.4% without four-phonon scattering. Four-phonon collisions make 64% of the scattering of those that carry the heat.", "Half of the heat is carried by phonons below 48 cm⁻¹, and nine tenths below 279, in a spectrum that reaches 3683 and whose widest gap runs from 1222 to 3670. Half is carried by free paths of over 4.8 nm, in modes that hold 0.16% of the heat capacity. Half is carried by phonons that are faster than 3.5 km/s, and half by those that live longer than 1.2 ps. These medians follow whichever modes still carry the heat, so more scattering can raise them.", "By frequency, in steps of 100 cm⁻¹ from zero, the shares of the heat are 80, 5, 6, 2, 0, 0, 0, 0, 0 and 1%, with 5% above 1000. By branch, counted from the lowest at each wavevector, the first 6 carry 21, 32, 25, 1, 0 and 0%, and the other 102 together 19%.", "These are the 8 modes with the largest shares of the heat on this mesh of 126 wavevectors, each with its number of equivalent wavevectors, its frequency, speed and lifetime, and their joint share: branch 3 at q = (1/3, 0, 0), ×2, 45 cm⁻¹, 6.3 km/s, 3.5 ps, 15.9%; branch 2 at q = (1/3, 1/7, 0), ×4, 50 cm⁻¹, 4.0 km/s, 1.5 ps, 6.8%; branch 2 at q = (0, 0, 1/3), ×2, 44 cm⁻¹, 3.6 km/s, 2.2 ps, 6.3%; branch 2 at q = (1/3, 0, 0), ×2, 25 cm⁻¹, 3.4 km/s, 4.2 ps, 5.6%; branch 3 at q = (1/3, 0, −1/3), ×2, 77 cm⁻¹, 4.9 km/s, 1.2 ps, 4.9%; branch 1 at q = (1/3, 0, 0), ×2, 25 cm⁻¹, 3.3 km/s, 3.7 ps, 4.5%; branch 1 at q = (0, 0, 1/3), ×2, 44 cm⁻¹, 3.8 km/s, 1.2 ps, 3.9%; branch 2 at q = (0, 1/7, 0), ×2, 38 cm⁻¹, 3.7 km/s, 1.6 ps, 3.9%. The modes nearest Γ also stand for the longer waves that the mesh misses, so their shares, and those of the lowest frequencies, depend on the mesh. The four-phonon rates are sampled at random, so the lifetime and share of a mode that is scattered mostly that way can be far off.", "It would be 63% higher without four-phonon scattering, the same with one isotope of each element, and the same by relaxation times. Tunnelling between modes gives 85% of it, or 1.2 W/(m K), which is left out of the shares of the heat above. Our own correction for the longest sound waves, which phono3py's mesh samples poorly, gives 3% of the conductivity. In grains of 100 nm, whose walls scatter every phonon, it is 1.35 W/(m K), or 99% as much. That includes 1.2 W/(m K) of tunnelling, which was calculated again with the walls' scattering added to the modes' widths. Of the heat in those grains, tunnelling aside, half is carried below 49 cm⁻¹ and nine tenths below 292, and the lowest three branches carry 77%. Tunnelling isn't calculated again for the mean values without four-phonon scattering and with one isotope of each element, but is held at 1.2 W/(m K).", "By the fitted force constants, the lowest optical mode at Γ is 75 cm⁻¹, with 49% of its kinetic energy on O (19% on O1 and 14% on O3) and 44% on Cu; and the lowest mode of the waves that double the cell, at q = (0, 0, 1/2), is 62 cm⁻¹, with 41% of its kinetic energy on O, 38% on Cu and 15% on P. A mode can be low because its atoms are heavy, so these shares needn't show which atom is held most loosely.", "At 600 K its phonons are strongly damped. Heat then also shifts their frequencies, which is left out, and can change the value by a third or more. The widths and the four-phonon share may be too high, and the conductivity too low, since the crystal has stiff bonds, with phonons up to 3683 cm⁻¹, and where such bonds swing, as in a molecular ion, this method can overstate four-phonon scattering. Hydrogen's zero-point motion is large, and its effect on the force constants is left out. In our test, r²SCAN gave LiH 1.5 times its measured conductivity, and NaH 3 times a pressed pellet's.", "A separate calculation of its harmonic spectrum, by frozen waves, found no imaginary mode at its own wavevectors.", "The remaining notes are on the crystal's structure and ground state.", "The crystal lies 8 meV per atom above another structure of this formula, a measured one (COD 7021321) in space group P2_12_12_1.", "Without a U, the gap in r²SCAN of a compound with moments on an open d shell can be several times too narrow."]}, "run_times": {"this_property": ["Drawing of randomly displaced supercells: 5 s on 4 vCPUs (Intel Xeon).", "r²SCAN single point, 74 runs (spin-polarised): from 26 s (108 atoms, 2×2×2 k-mesh) to 2.9 min (180 atoms, 9 k-points) on 16 vCPUs, summing to 82 min.", "PBEsol+U single point, 2 runs (36 atoms, 30 k-points, spin-polarised): 30 to 52 s each on 4 vCPUs (Intel Xeon).", "PBEsol+U single point (36 atoms, 108 k-points, spin-polarised): 20 s on 16 vCPUs (Intel Xeon).", "PBEsol+U search for the lowest filling of the orbitals (36 atoms, 9 k-points, spin-polarised, light settings): 4.2 min on 4 vCPUs (Intel Xeon).", "PBEsol+U relaxation (36 atoms, 30 k-points, spin-polarised, 7 steps): 25 s on 16 vCPUs (Intel Xeon).", "PBEsol+U single point with band energies, 2 runs (36 atoms, 108 k-points, spin-polarised): 30 s (bands at 64 k-points) and 46 s (bands at 27 k-points) on 16 vCPUs (Intel Xeon).", "PBEsol+U DFPT permittivity and Born charges with their ground state (36 atoms, 48 k-points, further k-points of its own for the field's response, spin-polarised): 3.2 min on 16 vCPUs (Intel Xeon).", "phono3py and FourPhonon, phonon Boltzmann transport with three-phonon scattering and randomly sampled four-phonon processes, after a fit of force constants to given forces (36 atoms, 126 three-phonon q-points): 8.9 min on 16 vCPUs (Intel Xeon).", "Together these used 26 vCPU-hours."]}}